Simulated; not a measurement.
{"formula": "Ca2Ge", "space_group": "Fm-3m", "property": "point defect", "of": {"defect": "interstitial Li"}, "method": {"name": "HSE06 supercell at one k-point, with the atoms held where r²SCAN left them after a search in PBEsol, and corrected for its size", "program": "VASP 6.6.1, with our DFT code for the band gap and the permittivities, and pydefect 0.10.1 for the correction"}, "notes": ["Charges from +1 to −1 were calculated, in a supercell of 48 atoms whose images lie 12.4 Å apart. There, at one mean-value k-point, away from Γ, VASP relaxed four defect structures with PBEsol, and then, with r²SCAN, the best at each charge that the defect held. A relaxation stops, often at its first step in the second functional, once it is predicted to gain under 4 meV more in the first or 8 meV in the second, and that gain is counted. One that runs out of steps may have up to 50 meV left. The size correction (after Kumagai and Oba) uses a static permittivity of 15.9.", "Only the nearest neighbours are listed, so longer bonds may be left out.", "A shallow level's depth isn't the hybrid's own, since the model takes its mass and permittivity from the study in r²SCAN."], "caution": "Some of these results are doubtful; see the notes after them.", "values": {"host_band_gap_eV": 1.03, "stable_charges": [1, 0], "transition_levels": [{"charges": "+1/0", "above_valence_band_eV": 1.01, "below_conduction_band_eV": 0.02, "kind": "shallow donor"}]}, "structure": {"cell": {"a": 7.172}, "sites": [["Ca", "8c", 0.25, 0.25, 0.25], ["Ge", "4a", 0, 0, 0]], "relaxed_in": "r²SCAN", "starting_structure": "a calculated one from the Materials Project"}, "ground_state": {"method": "r²SCAN", "program": "our DFT code", "energy_above_hull_meV_per_atom": 0, "magnetic_order": "none"}, "notes_on_the_results": {"notes": ["VASP then ran HSE06 on two of the defect's structures and on the perfect cell, with the atoms held. Those are the states that were stable in r²SCAN or might become so, and the hybrid hasn't tested any other charge. The valence-band top is the perfect cell's highest level, moved by r²SCAN's step from its k-point to the true top, and the gap of 1.0 eV is HSE06's by our DFT code.", "As the Fermi level rises through the gap, the defect's charge goes from +1 to 0. (+1/0) is shallow: no deeper state of its electron was found, and a hydrogen-like model with a calculated band mass of 0.45 free-electron masses binds it by roughly 0.024 eV. No negative state was found to be stable in the gap.", "Counting from the valence-band top, the study from r²SCAN's energies, in the same gap, has (+1/0) shallow, about 0.024 eV from the conduction-band bottom by a hydrogen-like model.", "At a charge of +1, it has 8 Ca at 3.18 Å and 6 Ge at 3.51 Å.", "In HSE06 some of the charge is in a band at a charge of 0, so that state is left out.", "These further numbers aren't settled. A state at a charge of 0 isn't counted, since some of the charge is in a band. If it is counted, then by HSE06's own states, at +1 and 0, (+1/0) lies 0.00 eV inside the conduction band. The energy of so spread an electron depends on the cell. At its one k-point, the perfect crystal's lowest empty level lies 0.32 eV above the conduction-band bottom, and the electron gains up to 0.09 eV by exchange with itself.", "The remaining notes are on the crystal's structure and ground state.", "At its size, the gap in r²SCAN is typically 20 to 40% too narrow, by our tests, and can be under half the real one."], "on_the_method": {"known_error": "This sort of defect wasn't checked systematically, but donors' levels deeper than 0.1 eV were 0.3 eV from measured ones on average, and anion vacancies' 0.5 eV."}}, "run_times": {"this_property": ["Our DFT code, r²SCAN single point (3 atoms, 5×5×5 k-mesh): 4 s on 4 vCPUs (Intel Xeon).", "Our DFT code, HSE06 single point with band energies (3 atoms, 6×6×6 k-mesh, bands at 2 k-points): 12 s on 16 vCPUs (Intel Xeon).", "Our DFT code, r²SCAN single point with band energies (3 atoms, 6×6×6 k-mesh, bands at 4 k-points): 5 s on 4 vCPUs (Intel Xeon).", "Our DFT code, r²SCAN DFPT Γ-point phonons, permittivity and Born charges with their ground state (3 atoms, 6×6×6 k-mesh, further k-points of its own for the field's response): 25 s on 4 vCPUs (Intel Xeon).", "pydefect, finite-size charge corrections, 5 runs: 1 to 5 s each on 4 vCPUs, summing to 12 s.", "Its runs, timed or not, include those on the perfect crystal, and the semilocal search for the defect's structures."]}}